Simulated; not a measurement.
{"formula": "CaCuF4", "space_group": "Pnc2", "property": "relaxed structure and formation energy", "method": {"name": "r²SCAN", "program": "dft", "known_error": "On oxides and halides in our tests, it missed measured formation enthalpies by 0.07 eV per atom and volumes by 1% on average. Its competing phases and elements may have used any of our builds. Put on one zero, their energies agreed within 0.13 meV per atom in nine of ten, but about one magnetic run in fifty ended in another state."}, "notes": ["The hull is built from a list of measured and predicted phases of these elements, in the same method. Most of those were relaxed by a learned potential and then loosely by DFT, which in a few left the potential's cell as it was.", "In our tests the cohesive energies of 22 transition metals missed by 0.4 eV per atom on average, and a compound carries its elements' errors in proportion.", "A label such as F1 counts that element's sites, in the structure's order.", "The formation energy is relative to fcc Ca, fcc Cu and F₂ molecules.", "r²SCAN can choose the wrong magnetic order, or give one to a crystal that really has none."], "caution": "Some of these results are doubtful; see the notes after them.", "values": {"formation_energy_eV_per_atom": -2.977, "energy_above_hull_meV_per_atom": 83, "cohesive_energy_eV_per_atom": 4.56, "band_gap_eV": 0.85, "gap_is_direct": true, "least_direct_gap_eV": 0.85, "density_g_per_cm3": 3.99, "volume_Å3_per_atom": 12.47, "magnetic_order": "ferromagnetic", "kind_of_order_is_decided_in_this_method": false, "net_moment_μB_per_formula_unit": 1.0, "dimensions_of_bonding": 3, "is_polar": true, "nearest_neighbours_Å": {"Cu–F": 1.84, "Ca–F": 2.19}, "neighbours": {"Ca": "8 F at 2.19 to 2.58 Å", "Cu": "6 F (2 at 1.84, 2 at 2.15 and 2 at 2.20 Å, the nearest two 160° apart)", "F1": "1 Cu at 1.84 Å and 2 Ca at 2.19 and 2.34 Å", "F2": "2 Cu at 2.15 and 2.20 Å and 2 Ca at 2.38 and 2.58 Å"}, "shortest_distances_of_other_pairs_Å": {"Ca–Cu": 3.39, "Ca–Ca": 3.8, "Cu–Cu": 3.8}, "lowest_mixture_of_other_formulas": [{"formula": "Ca2CuF6", "space_group": "Cmce", "share_of_atoms": 0.75, "formation_energy_eV_per_atom": -3.451, "structure_is_by_analogy": true}, {"formula": "CuF2", "space_group": "P2_1/c", "share_of_atoms": 0.25, "formation_energy_eV_per_atom": -1.833, "structure_is_from": "the Materials Project"}], "energy_above_that_mixture_meV_per_atom": 70}, "measured": ["Measured on CaCuF4 (I4/mcm): volume 12.43 Å³/atom (diffraction)."], "structure": {"cell": {"a": 5.184, "b": 5.406, "c": 5.339}, "sites": [["Ca", "2a", 0, 0, 0], ["Cu", "2b", 0.5, 0, 0.4088], ["F", "4c", 0.2027, 0.1772, 0.3481], ["F", "4c", 0.2999, 0.7191, 0.1834]], "relaxed_in": "r²SCAN", "before_relaxation": {"source": "a calculated one from the Alexandria database", "space_group": "Pnc2", "cell": {"a": 5.311, "b": 5.284, "c": 5.806}, "sites": [["Ca", "2a", 0, 0, 0], ["Cu", "2b", 0.5, 0, 0.3569], ["F", "4c", 0.1899, 0.1876, 0.3143], ["F", "4c", 0.3391, 0.7485, 0.0999]]}}, "notes_on_the_results": {"notes": ["DFT reaches this structure both by itself and after a learned potential has taken the relaxation's first steps. No distortion of lower symmetry was looked for, except any that an order of spins or orbitals brings, so the crystal may be unstable against one.", "The crystal's relaxation moved far from the starting structure.", "Through its 8 F, Ca shares edges with 4 Ca and 4 Cu, and corners with 4 Cu. Through its 6 F, Cu shares edges with 4 Ca, and corners with 4 Ca and 4 Cu (Cu–F–Cu 122°).", "The crystal lies 83 meV per atom above another structure of this formula, a measured one (COD 1534090) in space group I4/mcm. That structure has a formation energy of −3.060 eV per atom and 12.5 Å³ per atom, and is listed with 12 atoms in its primitive cell. On its own mesh of k-points, that structure's gap is 2.2 eV in r²SCAN (a full calculation may find another magnetic order, and a gap that differs by about 1 eV).", "The magnetic order is undecided, since the lowest states are too close to rank with confidence.", "The gap depends on the order: in r²SCAN and on the same k-points, another state, with opposed spins and no net moment, has a gap that is 0.07 eV wider.", "The band gap is direct, at the zone-boundary point k = (0.5, 0, 0). Both edges of the gap belong to the minority spin. The valence bands are as high at Γ, to within 0.01 eV. Here k is in the reciprocal axes of the conventional cell.", "Without a U, the gap in r²SCAN of a compound with moments on an open d shell can be several times too narrow."]}, "run_times": {"relaxation_and_ground_state": ["The learned potential PET-MAD, first guess at the structure, which DFT may not use (12 atoms): 10 s on 4 vCPUs (AMD EPYC).", "r²SCAN single point, 17 runs: from 9 s (12 atoms, 96 k-points, light settings) to 37 s (12 atoms, 256 k-points, spin-polarised) on 4 vCPUs (AMD EPYC), summing to 6.0 min.", "r²SCAN single point, 10 runs (24 atoms, spin-polarised): from 9 s (48 k-points, light settings) to 25 s (128 k-points) on 16 vCPUs, summing to 2.5 min.", "r²SCAN relaxation (12 atoms, 128 k-points, spin-polarised, 7 steps): 17 s on 16 vCPUs (AMD EPYC).", "r²SCAN relaxation, 2 runs (12 atoms, 54 k-points, spin-polarised): 19 s (2 steps) and 25 s (7 steps) on 4 vCPUs (AMD EPYC).", "r²SCAN single point with band energies, 3 runs (12 atoms, 256 k-points, spin-polarised): from 13 s (bands at 16 k-points) to 24 s (bands at 158 k-points) on 16 vCPUs (AMD EPYC), summing to 51 s.", "Together these used 86 vCPU-minutes."]}}